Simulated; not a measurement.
{"material": "KTaO₃/Ba₀.₅Pb₀.₅Hf₀.₂₅Ti₀.₇₅O₃ on NdScO₃(001)", "family": "junctions of perovskite oxides", "design": {"substrate": "NdScO3", "face": "001", "first": "KTaO3", "second": "Ba0.5Pb0.5Hf0.25Ti0.75O3"}, "junction": "KTaO₃/Ba₀.₅Pb₀.₅Hf₀.₂₅Ti₀.₇₅O₃ on NdScO₃(001)", "structure": "perovskite", "substrate": "NdScO₃", "face": "(001)", "method": {"program": "dft", "version": "0.2.0 for most permittivities and relaxations of superlattices", "settings": "PAW at 520 eV. Each layer is relaxed in r²SCAN as a strained bulk crystal. Its band edges are those of a dielectric-dependent hybrid, which is PBE0 with its share of exact exchange set once to the inverse of the layer's electronic permittivity in r²SCAN. r²SCAN adds the shifts from a finer k-mesh and from spin–orbit coupling. The potentials at the atoms of an r²SCAN superlattice line up the two layers, whose middles are held while the interfaces relax, and the barriers are the mean of its two interfaces'."}, "check_against_measurements": {"summary": "The barrier for holes was compared with five measured junctions (Schafranek et al., 2011; Treske et al., 2015; Baniecki et al., 2017; Kim et al., 2019; Hoffmann et al., 2026), which are too few for a verdict. Two of the five are photoemission values that their authors think 0.3 and 0.4 eV too small, and two more junctions were left out since laboratories disagree. Its mean error was 0.58 eV in a value, more than the measured values' mean size of 0.34 eV, and 0.43 eV in a change between two junctions, which beats predicting no change (0.73 eV) only through one of the five. Two barriers calculated as 1.1 eV were measured as 0.16 and 0.30 eV, and one calculated as −0.54 eV as 0.15 eV. HSE06, which hadn't been chosen beforehand, did better on the same five, with 0.37 eV in a value and 0.16 eV in a change. The barrier for electrons did worse than predicting no change, with a mean error of 1.2 eV on six junctions, whose values were derived from valence offsets and gaps, or from tunnelling fits that their authors call underestimates (Kim et al., 2017 and 2019; Cho et al., 2021). Alloys and the gaps are unchecked.", "properties": {"barrier for holes": {"bar": "missed, with too few cases, an error in a change of 0.43 eV, against a bar of 0.35 and 0.73 for predicting no change, and an error in a value of 0.58 eV, against a bar of 0.17", "least_change_taken_as_resolved": "0.75 eV"}}, "failed": {"barrier for electrons": "an error in a change of 0.83 eV, against a bar of 0.13 and 0.27 for predicting no change"}}, "warnings": "An alloy is one small ordered cell, the interfaces are undoped, and the atoms don't vibrate. Whether a layer could be grown, or would relax its strain, separate or take another structure, is untested. Each bulk layer keeps a centre of inversion, so a ferroelectric is calculated unpolarised. The superlattice's free planes can polarise. In five junctions with a titanate, barring their moves in the plane changed the r²SCAN line-up by up to 0.05 eV. Relaxed in the DFT code's r²SCAN, eleven alloys' lattice constants lay from 0.1% below to 0.8% above the interpolated ones, so an alloy's strains can be out by that much. Two B cations in equal amounts are in rock-salt order, whose gap may be far from a random alloy's. The layers share an AO plane at one interface and a BO₂ plane at the other, and the barriers are the mean of the two. Those planes leave no charge even where the cations' valences differ, so any electron gas is left out.", "definitions": "The barrier for electrons is the second layer's conduction edge less the first's, and that for holes is the first's valence edge less the second's. Of the four methods, the last is the result, and the only one that the check against measurements speaks of. The substrate only sets the lattice in the plane. Strain is positive under tension, against a lattice that in an alloy is interpolated linearly between calculated ones.", "barriers_from_the_first_layer_into_the_second_eV": {"r²SCAN": {"electrons": -0.375, "holes": -0.259}, "HSE06": {"electrons": -0.231, "holes": -0.505}, "dielectric-dependent hybrid": {"electrons": -0.396, "holes": -0.657}, "that hybrid with spin–orbit coupling": {"electrons": -0.272, "holes": -0.667}}, "calculated_alignment": "straddling (type I)", "layers": [{"material": "KTaO₃", "is_an_ordered_model_of_an_alloy": false, "strains_along_the_cell_vectors_in_the_plane_percent": [0.71, 0.71], "principal_strains_in_the_plane_percent": [0.71, 0.71], "strain_along_the_growth_percent": -0.25, "mean_bonds_A": {"Ta–O": 2.003}, "mean_B_O_B_angles_degrees": {"in the plane": 180.0, "across the plane": 180.0}, "electronic_permittivity_r2scan": 4.93, "share_of_exact_exchange": 0.203, "orbitals_of_the_edges_r2scan": {"valence": {"O 2p": 1.0}, "conduction": {"Ta 5d": 1.0}}, "gap_eV": {"r²SCAN": 2.575, "HSE06": 3.524, "dielectric-dependent hybrid": 3.859, "that hybrid with spin–orbit coupling": 3.717}, "structure_before_relaxing_A": {"symbols": ["O", "O", "O", "O", "O", "O", "O", "O", "O", "O", "O", "O", "Ta", "Ta", "Ta", "Ta", "K", "K", "K", "K"], "cell": [[5.683, 0.0, 0.0], [0.0, 5.683, 0.0], [0.0, 0.0, 7.946252]], "positions": [[1.278675, 1.562825, -0.198666], [4.120175, 1.278675, 0.198666], [1.562825, 4.404325, -0.198666], [4.404325, 4.120175, 0.198666], [0.284136, 0.0, 1.986563], [2.557364, 2.8415, 1.986563], [1.278675, 1.562825, 4.171792], [4.120175, 1.278675, 3.77446], [1.562825, 4.404325, 4.171792], [4.404325, 4.120175, 3.77446], [-0.284136, 0.0, 5.959689], [3.125636, 2.8415, 5.959689], [0.0, 0.0, 0.0], [2.8415, 2.8415, 0.0], [0.0, 0.0, 3.973126], [2.8415, 2.8415, 3.973126], [2.8415, 0.0, 1.986563], [0.0, 2.8415, 1.986563], [2.8415, 0.0, 5.959689], [0.0, 2.8415, 5.959689]]}, "structure_after_relaxing_A": {"symbols": ["O", "O", "O", "O", "O", "O", "O", "O", "O", "O", "O", "O", "Ta", "Ta", "Ta", "Ta", "K", "K", "K", "K"], "cell": [[5.683, 0.0, 0.0], [0.0, 5.683, 0.0], [0.0, 0.0, 7.960002]], "positions": [[1.420887, 1.420616, 7.960367], [4.262387, 1.420884, -0.000365], [1.420613, 4.262116, 7.960367], [4.262113, 4.262384, -0.000365], [-6.5e-05, 0.000105, 1.990001], [2.841565, 2.841605, 1.990001], [1.420887, 1.420616, 3.979636], [4.262387, 1.420884, 3.980366], [1.420613, 4.262116, 3.979636], [4.262113, 4.262384, 3.980366], [5.683065, -0.000105, 5.970002], [2.841435, 2.841395, 5.970002], [0.0, 0.0, 0.0], [2.8415, 2.8415, 0.0], [-0.0, 0.0, 3.980001], [2.8415, 2.8415, 3.980001], [2.841745, -0.000433, 1.990001], [-0.000245, 2.841067, 1.990001], [2.841255, 0.000433, 5.970002], [0.000245, 2.841933, 5.970002]]}}, {"material": "Ba₀.₅Pb₀.₅Hf₀.₂₅Ti₀.₇₅O₃", "is_an_ordered_model_of_an_alloy": true, "strains_along_the_cell_vectors_in_the_plane_percent": [0.23, 0.23], "principal_strains_in_the_plane_percent": [0.23, 0.23], "strain_along_the_growth_percent": 0.02, "mean_bonds_A": {"Hf–O": 2.071, "Ti–O": 1.987}, "mean_B_O_B_angles_degrees": {"in the plane": 179.3, "across the plane": 179.9}, "electronic_permittivity_r2scan": 6.21, "share_of_exact_exchange": 0.161, "orbitals_of_the_edges_r2scan": {"valence": {"O 2p": 0.778, "Pb 6s": 0.22}, "conduction": {"Ti 3d": 0.998}}, "gap_eV": {"r²SCAN": 1.941, "HSE06": 2.788, "dielectric-dependent hybrid": 2.806, "that hybrid with spin–orbit coupling": 2.778}, "structure_before_relaxing_A": {"symbols": ["O", "O", "O", "O", "O", "O", "O", "O", "O", "O", "O", "O", "Hf", "Ti", "Ti", "Ti", "Ba", "Pb", "Ba", "Pb"], "cell": [[5.683, 0.0, 0.0], [0.0, 5.683, 0.0], [0.0, 0.0, 8.007989]], "positions": [[1.278675, 1.562825, -0.20019], [4.120175, 1.278675, 0.20019], [1.562825, 4.404325, -0.20019], [4.404325, 4.120175, 0.20019], [0.284164, 0.0, 2.001997], [2.557336, 2.8415, 2.001997], [1.278675, 1.562825, 4.204184], [4.120175, 1.278675, 3.803805], [1.562825, 4.404325, 4.204184], [4.404325, 4.120175, 3.803805], [-0.284164, 0.0, 6.005992], [3.125664, 2.8415, 6.005992], [0.0, 0.0, 0.0], [2.8415, 2.8415, 0.0], [0.0, 0.0, 4.003994], [2.8415, 2.8415, 4.003994], [2.8415, 0.0, 2.001997], [0.0, 2.8415, 2.001997], [2.8415, 0.0, 6.005992], [0.0, 2.8415, 6.005992]]}, "structure_after_relaxing_A": {"symbols": ["O", "O", "O", "O", "O", "O", "O", "O", "O", "O", "O", "O", "Hf", "Ti", "Ti", "Ti", "Ba", "Pb", "Ba", "Pb"], "cell": [[5.683, 0.0, 0.0], [0.0, 5.683, 0.0], [0.000517, 4.2e-05, 8.020255]], "positions": [[1.465727, 1.460318, 8.019355], [4.217201, 1.45968, 0.000391], [1.466317, 4.223362, 8.019864], [4.21779, 4.222724, 0.0009], [0.00116, 0.000498, 2.076549], [2.839068, 2.841246, 2.039538], [1.406144, 1.435429, 4.010939], [4.277407, 1.435457, 4.009693], [1.406111, 4.247585, 4.010561], [4.277373, 4.247613, 4.009316], [5.682357, -0.000456, 5.943706], [2.84445, 2.841796, 5.980717], [-0.0, -0.0, 0.0], [2.8415, 2.8415, 0.0], [0.000259, 2.1e-05, 4.010127], [2.841759, 2.841521, 4.010127], [2.842163, 6.5e-05, 2.032247], [0.003439, 2.841414, 2.09382], [2.841354, -2.3e-05, 5.988008], [-0.002922, 2.841628, 5.926435]]}}], "superlattice": {"thicknesses_A": {"Ba₀.₅Pb₀.₅Hf₀.₂₅Ti₀.₇₅O₃": 22.1, "KTaO₃": 25.9}, "atoms_held": [1, 3, 6, 8, 11, 14, 17, 20, 23, 26, 29, 31, 34, 36, 39, 42, 45, 48, 51, 53, 56, 59, 63, 66, 70, 73, 76, 79, 82, 85, 89, 92, 95, 98, 102, 105, 108, 111, 115, 118], "structure_before_relaxing_A": {"symbols": ["O", "O", "O", "O", "O", "O", "O", "O", "O", "O", "O", "O", "O", "O", "O", "O", "O", "O", "O", "O", "O", "O", "O", "O", "O", "O", "O", "O", "O", "O", "O", "O", "O", "Hf", "Hf", "Hf", "Ti", "Ti", "Ti", "Ti", "Ti", "Ti", "Ti", "Ti", "Ba", "Ba", "Ba", "Pb", "Pb", "Pb", "Ba", "Ba", "Pb", "Pb", "Pb", "O", "O", "O", "O", "O", "O", "O", "O", "O", "O", "O", "O", "O", "O", "O", "O", "O", "O", "O", "O", "O", "O", "O", "O", "O", "O", "O", "O", "O", "O", "O", "O", "O", "O", "O", "O", "O", "O", "O", "Ta", "Ta", "Ta", "Ta", "Ta", "Ta", "Ta", "Ta", "Ta", "Ta", "Ta", "Ta", "Ta", "K", "K", "K", "K", "K", "K", "K", "K", "K", "K", "K", "K", "K"], "cell": [[5.683, 0.0, 0.0], [0.0, 5.683, 0.0], [0.001422, 0.000115, 47.925708]], "positions": [[1.466632, 1.460392, 47.924808], [1.465727, 1.460318, 8.019355], [1.466244, 1.46036, 16.03961], [4.217718, 1.459722, 8.020646], [4.218235, 1.459764, 16.040901], [1.467222, 4.223436, 47.925317], [1.466317, 4.223362, 8.019864], [1.466834, 4.223404, 16.040119], [4.218307, 4.222766, 8.021155], [4.218824, 4.222808, 16.04141], [0.00116, 0.000498, 2.076549], [0.001677, 0.00054, 10.096804], [0.002194, 0.000582, 18.117059], [2.839068, 2.841246, 2.039538], [2.839585, 2.841288, 10.059793], [2.840102, 2.84133, 18.080048], [1.406144, 1.435429, 4.010939], [1.406661, 1.435471, 12.031194], [1.407178, 1.435513, 20.051449], [4.277407, 1.435457, 4.009693], [4.277924, 1.435499, 12.029948], [4.278441, 1.435541, 20.050203], [1.406111, 4.247585, 4.010561], [1.406628, 4.247627, 12.030816], [1.407145, 4.247669, 20.051071], [4.277373, 4.247613, 4.009316], [4.27789, 4.247655, 12.029571], [4.278407, 4.247697, 20.049826], [5.682357, 5.682544, 5.943706], [5.682874, 5.682586, 13.963961], [2.84445, 2.841796, 5.980717], [2.844967, 2.841838, 14.000972], [2.845484, 2.84188, 22.021227], [-0.0, 0.0, 0.0], [0.000517, 4.2e-05, 8.020255], [0.001034, 8.4e-05, 16.04051], [2.842017, 2.841542, 8.020255], [2.842534, 2.841584, 16.04051], [0.000259, 2.1e-05, 4.010127], [0.000776, 6.3e-05, 12.030382], [0.001293, 0.000105, 20.050637], [2.841759, 2.841521, 4.010127], [2.842276, 2.841563, 12.030382], [2.842793, 2.841605, 20.050637], [2.842163, 6.5e-05, 2.032247], [2.84268, 0.000107, 10.052502], [2.843197, 0.000149, 18.072757], [0.003439, 2.841414, 2.09382], [0.003956, 2.841456, 10.114075], [0.004473, 2.841498, 18.13433], [2.841354, 5.682977, 5.988008], [2.841871, 5.683019, 14.008263], [5.680078, 2.841628, 5.926435], [5.680595, 2.84167, 13.94669], [5.681112, 2.841712, 21.966945], [1.422309, 1.420731, 24.046067], [1.422309, 1.420732, 32.006069], [1.422309, 1.420731, 39.966071], [4.263809, 1.421, 24.045337], [4.263809, 1.421, 32.005339], [4.263809, 1.421, 39.965341], [4.263809, 1.421, 47.925343], [1.422035, 4.262231, 24.046067], [1.422035, 4.262231, 32.006069], [1.422035, 4.262231, 39.966071], [4.263535, 4.2625, 24.045337], [4.263535, 4.2625, 32.005339], [4.263535, 4.2625, 39.965341], [4.263535, 4.262499, 47.925343], [0.001357, 0.000221, 26.035703], [0.001357, 0.000221, 33.995705], [0.001357, 0.000221, 41.955707], [2.842987, 2.84172, 26.035703], [2.842987, 2.84172, 33.995705], [2.842987, 2.84172, 41.955707], [1.422309, 1.420732, 28.025338], [1.422309, 1.420732, 35.98534], [1.422309, 1.420732, 43.945342], [4.263809, 1.421, 28.026068], [4.263809, 1.420999, 35.98607], [4.263809, 1.421, 43.946072], [1.422035, 4.262231, 28.025338], [1.422035, 4.262231, 35.98534], [1.422035, 4.262231, 43.945342], [4.263535, 4.2625, 28.026068], [4.263535, 4.262499, 35.98607], [4.263535, 4.2625, 43.946072], [0.001487, 5.68301, 22.055702], [0.001487, 5.68301, 30.015704], [0.001487, 5.683011, 37.975706], [0.001487, 5.68301, 45.935708], [2.842857, 2.84151, 30.015704], [2.842857, 2.84151, 37.975706], [2.842857, 2.84151, 45.935708], [0.001422, 0.000116, 24.045702], [0.001422, 0.000116, 32.005704], [0.001422, 0.000116, 39.965706], [2.842922, 2.841616, 24.045702], [2.842922, 2.841615, 32.005704], [2.842922, 2.841616, 39.965706], [2.8415, 2.8415, -0.0], [0.001422, 0.000116, 28.025703], [0.001422, 0.000116, 35.985705], [0.001422, 0.000116, 43.945707], [2.842922, 2.841615, 28.025703], [2.842922, 2.841616, 35.985705], [2.842922, 2.841615, 43.945707], [2.843167, 5.682682, 26.035703], [2.843167, 5.682682, 33.995705], [2.843167, 5.682682, 41.955707], [0.001177, 2.841182, 26.035703], [0.001177, 2.841182, 33.995705], [5.684177, 2.841182, 41.955707], [2.842677, 0.000549, 22.055702], [2.842677, 0.000549, 30.015704], [2.842677, 0.000549, 37.975706], [2.842677, 0.000549, 45.935708], [0.001667, 2.842048, 30.015704], [0.001667, 2.842048, 37.975706], [0.001667, 2.842048, 45.935708]]}, "structure_after_relaxing_A": {"symbols": ["O", "O", "O", "O", "O", "O", "O", "O", "O", "O", "O", "O", "O", "O", "O", "O", "O", "O", "O", "O", "O", "O", "O", "O", "O", "O", "O", "O", "O", "O", "O", "O", "O", "Hf", "Hf", "Hf", "Ti", "Ti", "Ti", "Ti", "Ti", "Ti", "Ti", "Ti", "Ba", "Ba", "Ba", "Pb", "Pb", "Pb", "Ba", "Ba", "Pb", "Pb", "Pb", "O", "O", "O", "O", "O", "O", "O", "O", "O", "O", "O", "O", "O", "O", "O", "O", "O", "O", "O", "O", "O", "O", "O", "O", "O", "O", "O", "O", "O", "O", "O", "O", "O", "O", "O", "O", "O", "O", "O", "Ta", "Ta", "Ta", "Ta", "Ta", "Ta", "Ta", "Ta", "Ta", "Ta", "Ta", "Ta", "Ta", "K", "K", "K", "K", "K", "K", "K", "K", "K", "K", "K", "K", "K"], "cell": [[5.683, 0.0, 0.0], [0.0, 5.683, 0.0], [0.001422, 0.000115, 47.925708]], "positions": [[1.479113, 1.442127, 47.99185], [1.465727, 1.460318, 8.019355], [1.499698, 1.447761, 16.027141], [4.217718, 1.459722, 8.020646], [4.243088, 1.470343, 16.045547], [1.479703, 4.241701, 47.992359], [1.466317, 4.223362, 8.019864], [1.500288, 4.236003, 16.02765], [4.218307, 4.222766, 8.021155], [4.243677, 4.212229, 16.046056], [0.020158, 0.000498, 2.09432], [0.001677, 0.00054, 10.096804], [0.011692, 0.000582, 18.132174], [2.942327, 2.841246, 2.069096], [2.839585, 2.841288, 10.059793], [2.951957, 2.84133, 18.10226], [1.473907, 1.43583, 4.037906], [1.406661, 1.435471, 12.031194], [1.459253, 1.445256, 20.068458], [4.33886, 1.42335, 4.024201], [4.277924, 1.435499, 12.029948], [4.365237, 1.429487, 20.068076], [1.473874, 4.247184, 4.037528], [1.406628, 4.247627, 12.030816], [1.45922, 4.237926, 20.06808], [4.338826, 4.25972, 4.023824], [4.27789, 4.247655, 12.029571], [4.365203, 4.253751, 20.067699], [5.684389, 5.682544, 5.957482], [5.682874, 5.682586, 13.963961], [2.958838, 2.841796, 5.996553], [2.844967, 2.841838, 14.000972], [2.953324, 2.84188, 22.058705], [-0.012282, -0.0, -0.018361], [0.000517, 4.2e-05, 8.020255], [-0.01402, 8.4e-05, 16.063508], [2.842017, 2.841542, 8.020255], [2.789457, 2.841584, 16.008673], [-0.10213, 2.1e-05, 4.010425], [0.000776, 6.3e-05, 12.030382], [-0.100366, 0.000105, 20.089682], [2.656945, 2.841521, 4.037198], [2.842276, 2.841563, 12.030382], [2.627992, 2.841605, 20.049403], [2.799521, 6.5e-05, 2.059372], [2.84268, 0.000107, 10.052502], [2.794097, 0.000149, 18.112708], [-0.253613, 2.841414, 2.138027], [0.003956, 2.841456, 10.114075], [-0.301226, 2.841498, 18.104664], [2.798709, 5.682977, 6.004945], [2.841871, 5.683019, 14.008263], [5.441677, 2.841628, 5.97034], [5.680595, 2.84167, 13.94669], [5.423, 2.841712, 21.854156], [1.443171, 1.423428, 24.035655], [1.422309, 1.420732, 32.006069], [1.440411, 1.426065, 39.954557], [4.293191, 1.424409, 24.034745], [4.263809, 1.421, 32.005339], [4.2788, 1.418788, 39.956726], [4.244623, 1.462264, 48.008904], [1.442897, 4.259534, 24.035655], [1.422035, 4.262231, 32.006069], [1.440137, 4.256897, 39.954558], [4.292917, 4.259091, 24.034745], [4.263535, 4.2625, 32.005339], [4.278526, 4.264712, 39.956726], [4.244349, 4.221236, 48.008904], [0.021608, 0.000221, 26.032195], [0.001357, 0.000221, 33.995705], [0.026133, 0.000221, 41.929388], [2.862864, 2.84172, 26.026364], [2.842987, 2.84172, 33.995705], [2.860026, 2.84172, 41.940915], [1.44209, 1.425286, 28.021674], [1.422309, 1.420732, 35.98534], [1.443566, 1.429705, 43.918756], [4.282755, 1.416709, 28.021938], [4.263809, 1.420999, 35.98607], [4.276302, 1.420528, 43.91746], [1.441816, 4.257677, 28.021674], [1.422035, 4.262231, 35.98534], [1.443292, 4.253258, 43.918756], [4.282481, 4.266791, 28.021938], [4.263535, 4.262499, 35.98607], [4.276028, 4.262971, 43.91746], [0.016527, 5.68301, 22.066495], [0.011888, 5.68301, 30.014843], [0.001487, 5.683011, 37.975706], [0.021409, 5.68301, 45.863403], [2.852485, 2.84151, 30.013571], [2.842857, 2.84151, 37.975706], [2.85851, 2.84151, 45.928047], [-0.07935, 0.000116, 24.028973], [0.001422, 0.000116, 32.005704], [-0.072335, 0.000116, 39.961493], [2.740095, 2.841616, 24.029611], [2.842922, 2.841615, 32.005704], [2.770097, 2.841616, 39.948117], [2.810575, 2.8415, -0.050489], [-0.072713, 0.000116, 28.018581], [0.001422, 0.000116, 35.985705], [-0.080046, 0.000116, 43.929889], [2.768553, 2.841615, 28.018921], [2.842922, 2.841616, 35.985705], [2.765172, 2.841615, 43.900232], [2.807756, 5.682682, 26.032515], [2.843167, 5.682682, 33.995705], [2.804422, 5.682682, 41.934548], [-0.041998, 2.841182, 26.033011], [0.001177, 2.841182, 33.995705], [5.647123, 2.841182, 41.935242], [2.786355, 0.000549, 22.00613], [2.825448, 0.000549, 30.015616], [2.842677, 0.000549, 37.975706], [2.820733, 0.000549, 45.899973], [-0.016218, 2.842048, 30.015552], [0.001667, 2.842048, 37.975706], [-0.026746, 2.842048, 45.915827]]}}, "run_times": ["r²SCAN relaxation of a strained layer in the DFT code, 4 runs (20 atoms): 31 to 75 s each on 16 vCPUs (Intel Xeon).", "r²SCAN bands and permittivity of a strained layer in the DFT code, 2 runs (20 atoms): 42 to 109 s each on 16 vCPUs (AMD EPYC).", "r²SCAN, HSE06, dielectric-dependent hybrid and spin–orbit levels of a strained layer in the DFT code, 2 runs (20 atoms): 84 to 319 s each on 16 vCPUs (AMD EPYC, Intel Xeon).", "r²SCAN relaxation of the superlattice (120 atoms): 594 s on 16 vCPUs (Intel Xeon)."]}